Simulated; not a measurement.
{"formula": "Cu[B(OH)4]Cl", "space_group": "P4/n", "property": "lattice thermal conductivity", "of": {"temperature_K": 600}, "method": {"name": "the phonons' Boltzmann equation with three-phonon, four-phonon and isotope scattering but none by spins, and wave-like tunnelling between branches, on forces from r²SCAN", "program": "The DFT code, phono3py 4.13 and FourPhonon 1.3, with our own scripts for the force constants", "known_error": "In our tests near 300 K, some in PBEsol, crystals that were too anharmonic for this method or had imaginary modes came out at 0.3 to 4 times the measured value."}, "notes": ["Wavevectors q are in the reciprocal axes of the conventional cell.", "The remaining notes are on the crystal's structure and ground state.", "r²SCAN can choose the wrong magnetic order, or give one to a crystal that really has none."], "caution": "Some of these results are doubtful; see the notes after them.", "values": {"conductivity_W_per_m_K": null}, "structure": {"origin_choice": 2, "cell": {"a": 6.131, "c": 5.672}, "sites": [["Cu", "2c", 0.25, 0.25, 0.1275], ["H", "8g", 0.0651, 0.5941, 0.245], ["B", "2a", 0.25, 0.75, 0], ["O", "8g", 0.0632, 0.8056, 0.8496], ["Cl", "2c", 0.25, 0.25, 0.6426]], "relaxed_in": "r²SCAN", "starting_structure": "a measured one from the Crystallography Open Database"}, "ground_state": {"method": "r²SCAN", "program": "dft", "energy_above_hull_meV_per_atom": 3, "magnetic_order": "antiferromagnetic"}, "notes_on_the_results": {"notes": ["The conductivity isn't settled, since the calculation gives its phonons a mean width of 30.3% of their frequencies, counting none as over 100%, which is too wide for the method, whose limit is 8%. That width may be the method's error, since the crystal has stiff bonds, with phonons up to 3573 cm⁻¹, and where such bonds swing, as in a molecular ion, this method can overstate four-phonon scattering. Without four-phonon scattering, whose calculated rates are unsure once they are so high, the mean width would be 3.8%. The fitted force constants give no imaginary phonon.", "The solution itself came to 2.64 W/(m K), as a mean over directions. That and the figures below may be far off, and count as no values. In our tests, crystals that were too anharmonic mostly came out at 0.4 to 0.9 times their measured conductivities, but CuI at 4 times. The force constants were fitted to the forces in 32 randomly displaced supercells, with Born charges found by perturbation theory with PBEsol+U, on the crystal as relaxed in that, with a U of 7 eV on Cu.", "By direction, the solution came to 3.26 W/(m K) in the plane of a and b, and 1.39 along c.", "The forces are those of the antiferromagnetic state that was calculated, at 0 K. Its spins then have less symmetry than the crystal, so the fit averages the force constants over their domains, and misses the harmonic forces by 0.2%. Heat that the spins carry is left out, and so is their scattering of phonons. That scattering would lower the lattice's part, above all where the spins are disordered. In our test at 300 K, MnF₂, MnO and MnTe, and NiO and Fe₂O₃ with a U, came out at 0.7 to 1.4 times their measured conductivities, but Cr₂O₃ at 3.4 times.", "The heat capacity is 3.14 MJ/(m³ K). In displacements as large as classical thermal motion's, the cubic forces are 22% of the harmonic ones. The strongest bonds set that figure, which says little of a loosely held atom. Over all the modes, most of which carry little heat, the phonons' widths are on average 30.3% of their frequencies, and would be 3.8% without four-phonon scattering. Four-phonon collisions make 36% of the scattering of those that carry the heat.", "Half of the heat is carried by phonons below 65 cm⁻¹, and nine tenths below 312, in a spectrum that reaches 3573 and whose widest gap runs from 1307 to 3497. Half is carried by free paths of over 4.5 nm, in modes that hold 1.2% of the heat capacity. Half is carried by phonons that are faster than 2.9 km/s, and half by those that live longer than 1.4 ps. These medians follow whichever modes still carry the heat, so more scattering can raise them. Those figures are of the mean over directions. In the worst one, half of the heat is carried by modes that hold 0.13% of the heat capacity, and the carriers' velocities have a median component that way of 1.8 km/s, and their lifetimes a median of 3.9 ps. In the best, those are 0.84%, 2.6 km/s and 1.4 ps.", "By frequency, in steps of 50 cm⁻¹ from zero, the shares of the heat are 30, 36, 10, 10, 3, 1, 4 and 3%, with 3% above 400. By branch, counted from the lowest at each wavevector, the first 6 carry 18, 35, 14, 2, 1 and 1%, and the other 60 together 30%.", "These are the 8 modes with the largest shares of the heat on this mesh of 343 wavevectors, each with its number of equivalent wavevectors, its frequency, speed and lifetime, and their joint share: branch 2 at q = (1/7, 0, 0), ×4, 29 cm⁻¹, 3.8 km/s, 17 ps, 7.4%; branch 2 at q = (1/7, 0, 1/7), ×8, 33 cm⁻¹, 3.4 km/s, 10 ps, 6.5%; branch 2 at q = (1/7, 1/7, 1/7), ×8, 55 cm⁻¹, 4.5 km/s, 3.8 ps, 3.9%; branch 3 at q = (1/7, 0, 1/7), ×8, 59 cm⁻¹, 5.9 km/s, 1.5 ps, 2.9%; branch 1 at q = (1/7, 0, 0), ×4, 16 cm⁻¹, 2.4 km/s, 16 ps, 2.9%; branch 2 at q = (1/7, 1/7, 0), ×4, 53 cm⁻¹, 4.7 km/s, 3.6 ps, 2.2%; branch 2 at q = (1/7, 1/7, 2/7), ×8, 59 cm⁻¹, 4.1 km/s, 2.1 ps, 1.5%; branch 2 at q = (2/7, 0, 1/7), ×8, 59 cm⁻¹, 3.4 km/s, 3.0 ps, 1.5%. The modes nearest Γ also stand for the longer waves that the mesh misses, so their shares, and those of the lowest frequencies, depend on the mesh. The four-phonon rates are sampled at random, so the lifetime and share of a mode that is scattered mostly that way can be far off.", "It would be 39% higher without four-phonon scattering, 1% higher with one isotope of each element, and the same by relaxation times, which treat every collision as resisting the flow. Tunnelling between modes gives 51% of it, or 1.4 W/(m K), which is left out of the shares of the heat above. Our own correction for the longest sound waves, which phono3py's mesh samples poorly, gives 6% of the conductivity. In grains of 100 nm, whose walls scatter every phonon, it is 2.49 W/(m K), or 94% as much. That includes 1.4 W/(m K) of tunnelling, which was calculated again with the walls' scattering added to the modes' widths. Of the heat in those grains, tunnelling aside, half is carried below 75 cm⁻¹ and nine tenths below 324, and the lowest three branches carry 63%. With tunnelling, the conductivity within such a grain is 3.07 W/(m K) along a, 3.07 along b and 1.34 along c. Tunnelling isn't calculated again for the mean values without four-phonon scattering and with one isotope of each element, but is held at 1.4 W/(m K).", "By the fitted force constants, the lowest optical mode at Γ is 87 cm⁻¹, moving the atoms mostly along c, with 83% of its kinetic energy on Cu and 12% on Cl; and the lowest mode of the waves that double the cell, at Z, is 37 cm⁻¹, moving the atoms mostly perpendicular to c, with 40% of its kinetic energy on Cu, 38% on O and 14% on Cl. Under 40 cm⁻¹ the fit can be off by tens of cm⁻¹, and can hide a weak instability. A mode can be low because its atoms are heavy, so these shares needn't show which atom is held most loosely.", "At 600 K its phonons are strongly damped. Heat then also shifts their frequencies, which is left out, and can change the value by a third or more. The widths and the four-phonon share may be too high, and the conductivity too low, since the crystal has stiff bonds, with phonons up to 3573 cm⁻¹, and where such bonds swing, as in a molecular ion, this method can overstate four-phonon scattering. Hydrogen's zero-point motion is large, and its effect on the force constants is left out. In our test, r²SCAN gave LiH 1.5 times its measured conductivity, and NaH 3 times a pressed pellet's.", "A separate calculation of its harmonic spectrum, by frozen waves, found no imaginary mode at its own wavevectors.", "The remaining notes are on the crystal's structure and ground state.", "Without a U, the gap in r²SCAN of a compound with moments on an open d shell can be several times too narrow."]}, "run_times": {"this_property": ["Drawing of randomly displaced supercells: 4 s on 4 vCPUs (Intel Xeon).", "r²SCAN single point, 36 runs (spin-polarised): from 17 s (132 atoms, 4 k-points) to 2.1 min (220 atoms, 12 k-points) on 16 vCPUs, summing to 31 min.", "PBEsol+U single point, 2 runs (44 atoms, 3×3×3 k-mesh, spin-polarised): 7 to 8 s each on 16 vCPUs (AMD EPYC).", "PBEsol+U search for the lowest filling of the orbitals (44 atoms, 8 k-points, spin-polarised, light settings): 13 s on 4 vCPUs (AMD EPYC).", "PBEsol+U relaxation, 2 runs (44 atoms, spin-polarised): 22 s (3×3×3 k-mesh, 10 steps) and 23 s (108 k-points, 2 steps) on 16 vCPUs (AMD EPYC).", "PBEsol+U single point with band energies, 3 runs (44 atoms, 108 k-points, spin-polarised): from 22 s (bands at 25 k-points) to 36 s (bands at 74 k-points) on 16 vCPUs (AMD EPYC), summing to 91 s.", "PBEsol+U DFPT permittivity and Born charges with their ground state (44 atoms, 48 k-points, further k-points of its own for the field's response, spin-polarised): 84 s on 16 vCPUs (AMD EPYC).", "phono3py and FourPhonon, phonon Boltzmann transport with three-phonon scattering and randomly sampled four-phonon processes, after a fit of force constants to given forces (22 atoms, 343 three-phonon q-points): 5.5 min on 16 vCPUs (Intel Xeon).", "Together these used 11 vCPU-hours."]}}